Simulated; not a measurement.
{"formula": "Ti3V3Au2", "space_group": "R32", "property": "orbital make-up of the electronic states", "method": {"name": "r²SCAN, with Löwdin's projections of the states", "program": "our DFT code", "known_error": "In our tests on 61 crystals, our DFT code and VASP agreed within 0.05 eV on a centre and 1 point on a share nine times in ten, but another choice of orbitals often changes a share by 10 to 60% of itself, and typically moves a centre by 0.1 eV, or by 0.3 for an early metal's d and 0.7 for a metal's p."}, "notes": ["Our DFT code projects the states on free atoms' orbitals, made orthogonal by Löwdin's method, and our own script averages over energy, so counts and shares are approximate.", "A shell's centre is the mean energy of the middle 80% of its filled states, over all its element's atoms, and its marks are the means around their 10% and 90% points. Its count includes its share of the bonds, so a formally empty shell has one too.", "Energies are from the Fermi level, and states are counted down to −12 eV, or −17 for Ti 3d and V 3d. A shell may have gaps between its marks, so its centre is a mean and needn't be a level. Weight in a distant band can pull a mark far out, and the centre too.", "Densities of states are of both spins, and are converged to about 5%, except beside narrow peaks and in dips. Those at the Fermi level are averaged over about 0.1 eV, so beside a steep edge they take in its tail.", "The rest of the states lies in shells that aren't named, such as most elements' outer s, or in no orbital, as between the atoms. Most metals' empty p shells aren't projected on, so their neighbours' counts and shares take in part of that weight.", "These states are calculated without spin–orbit coupling, which would split Au 5d.", "The remaining notes are on the crystal's structure and ground state.", "A non-collinear magnetic order, of which none was calculated, may be lower.", "r²SCAN can give a metal moments that are too large, or that the real one lacks, and can choose the wrong order."], "structure": {"cell": {"a": 7.061, "c": 8.669}, "sites": [["Ti", "9d", 0.2573, 0, 0], ["V", "9e", 0.7578, 0, 0.5], ["Au", "6c", 0, 0, 0.2456]], "relaxed_in": "r²SCAN", "starting_structure": "a calculated one from the Open Quantum Materials Database"}, "values": {"filled_shells": {"Ti 3d": {"electrons_per_atom": 3.0, "centre_eV": -1.7, "lower_mark_eV": -5.0, "upper_mark_eV": -0.5}, "V 3d": {"electrons_per_atom": 4.0, "centre_eV": -1.51, "lower_mark_eV": -4.1, "upper_mark_eV": -0.5}, "Au 5d": {"electrons_per_atom": 9.4, "centre_eV": -5.82, "lower_mark_eV": -6.2, "upper_mark_eV": -4.9}}, "states_at_the_fermi_level_per_eV_per_atom": 0.48, "mean_states_per_eV_per_atom_in_ranges_from_the_fermi_level": {"−1.5 to 0 eV": 1.07, "−0.3 to 0 eV": 0.55, "0 to 0.3 eV": 0.95, "0 to 1.5 eV": 1.08}, "shares_at_the_fermi_level_percent": {"V 3d": 49, "Ti 3d": 36, "Au 5d": 4, "the rest": 12}, "states_at_the_fermi_level_per_eV_per_atom_of_its_element": {"Ti 3d": 0.47, "V 3d": 0.63, "Au 5d": 0.072}}, "ground_state": {"method": "r²SCAN", "program": "our DFT code", "energy_above_hull_meV_per_atom": 0, "magnetic_order": "antiferromagnetic"}, "notes_on_the_results": {"notes": ["Within 1.5 eV of the Fermi level the density of states, per eV and atom and averaged over about 0.1 eV, is highest (1.86) at −1.25 eV. It stays above half of that from −2.03 to −0.73 eV, which reaches beyond those 1.5 eV. Within 1.5 eV of the Fermi level it is lowest (0.46) at −0.05 eV."]}, "run_times": {"this_property": ["Our DFT code, r²SCAN single point with density of states (16 atoms, 6×6×6 k-mesh, 12×12×12 k-mesh for the density of states, spin-polarised): 97 s on 16 vCPUs (AMD EPYC)."]}}